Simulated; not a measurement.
{"formula": "Cs10PdP4S16", "space_group": "P4_2/mmc", "property": "barrier to an ion's migration", "of": {"ion": "Cs", "charge": 1, "mechanism": "vacancy", "path": "the easiest"}, "method": {"name": "r²SCAN+rVV10 in a supercell, on paths from nudged elastic bands in the learned potential PET-MAD", "program": "The DFT code, with UPET 0.3.1 and ASE 3.30 for the paths", "known_error": "For vacancies of singly charged cations in eleven crystals in our tests, plain r²SCAN missed measured barriers by 0.1 eV on average, and at worst by 0.3 eV."}, "notes": ["The barrier is the least energy, above the lowest form of one isolated vacancy, at which the hops that were found join into an endless path. The energy to make the vacancy, its binding to other defects, and zero-point motion are left out.", "The supercell has 124 atoms and repeats every 17.4 Å, with the crystal's lattice held. The vacancy is made by removing Cs⁺, against a uniform background charge, so no polaron goes with it.", "The potential's own figures, the neighbours at the saddle and the size corrections come from structures that the learned potential PET-MAD relaxed and DFT didn't. The potential was trained on r²SCAN, and has no notion of charge.", "Each energy has its own size correction, for the strain between the defect and its periodic copies, which the potential finds in a cell of 248 atoms. The nearest copies lie hardly farther off in the larger cell, so it shows only part of the strain.", "An element's sites are numbered in the order in which the structure lists them.", "The search follows a limited number of forms and hops, and can miss a lower path.", "Fixed settings of the search for hops, unless a run says otherwise: BFGS relaxes the defect's forms to 0.015 eV/Å or for 150 steps, whichever comes first. Each hop is first relaxed halfway along, in up to 5 of the roomiest ways past the atoms in between. Only hops that may bear on a barrier, and a few more, get a band, by one of those ways. Another way gets one only if its middle lies below that band's top, so a lower way can be missed. A band starts with 5 to 9 images between its ends, and has springs of 1 eV/Å² and the improved tangent. FIRE moves it to 0.3 eV/Å or for 25 steps, and then, with its top image climbing and looser limits for the others, to 0.04 eV/Å or for 80 steps. A band that passes a resting place is split there. A top image that hasn't settled is then moved on its own, by BFGS. A hop is given up if its ends relax to other places, if over 0.12 eV/Å is left on its top image, or if an atom jumps over 2.2 Å between images. In a larger cell BFGS relaxes each form and saddle to 0.01 eV/Å or for 110 steps, with a saddle kept from moving along its unstable mode, or along its band if none is found. It counts as lost there if its fastest atom's distance to one of its 4 nearest neighbours changes by over 0.3 Å. Any band still running 120 minutes into the search is stopped, and so is any relaxation at 180 minutes.", "Fixed settings of the denser bands in PET-MAD: up to 12 hops that still have no saddle, and may decide the easiest path or the barrier that was asked for, get such bands from two starts, and keep the lower. Those have 7 to 35 images between their ends, whatever number the run has set, and springs of 5 eV/Å². FIRE moves them whole for up to 250 steps, and only then do their top images climb, by BFGS. They are given up 220 minutes into the search, and in this potential the search's other two limits on time are 180 minutes longer than usual.", "Fixed settings of DFT's correction of a hop: it takes up to 10 quasi-Newton steps, which start from the potential's force constants and move no atom over 0.2 Å. They end once the next is predicted to change the energy by under 0.02 eV, or 0.06 after the last that is allowed, and that change is added. A saddle whose first forces reach 0.15 eV/Å (rms) is also tested by a step off it, if any step is left.", "The remaining notes are on the crystal's structure and ground state.", "The gap in r²SCAN+rVV10 is typically 20 to 30% too narrow, by our tests."], "caution": "Some of these results are doubtful; see the notes after them.", "structure": {"cell": {"a": 13.364, "c": 11.067}, "sites": [["Cs", "4i", 0, 0.5, 0.2967], ["Cs", "4j", 0.1631, 0, 0], ["Cs", "4m", 0.347, 0.5, 0], ["Cs", "8n", 0.256, 0.256, 0.25], ["Pd", "2c", 0, 0.5, 0], ["P", "4k", 0.2394, 0.5, 0.5], ["P", "4l", 0.2632, 0, 0.5], ["S", "8o", 0, 0.1797, 0.151], ["S", "8p", 0.5, 0.3255, 0.1528], ["S", "8q", 0.116, 0.3688, 0], ["S", "8q", 0.3737, 0.1512, 0]], "relaxed_in": "r²SCAN+rVV10", "starting_structure": "a guess, made by putting other elements into another crystal's structure, and relaxing or resizing it with learned potentials"}, "values": {"barrier_eV": 0.62, "path_crosses_the_crystal": "along c", "hops_calculated_in_DFT": [{"between": "Cs3 and Cs4", "length_Å": 4.45, "saddle_above_the_lowest_form_eV": 0.62}, {"between": "Cs2 and Cs4", "length_Å": 4.57, "saddle_above_the_lowest_form_eV": 0.68}], "neighbours_of_the_moving_ion": {"at_the_limiting_saddle": "4 S at 3.27 to 3.63 Å and 2 P at 3.84 to 4.39 Å", "nearest_other_atom_there": "S at 4.03 Å", "nearest_S_there_had_they_not_moved": "2.74 to 3.76 Å", "nearest_S_when_it_is_on_its_lattice_site": "8 at 3.48 to 3.73 Å"}, "size_correction_in_the_barrier_eV": 0.01, "by_the_learned_potential_alone": {"barrier_eV": 0.64, "energies_along_the_limiting_hop_without_size_correction_eV": [0.18, 0.26, 0.41, 0.54, 0.63, 0.58, 0.45, 0.33, 0.26], "limiting_hop_bows_by_Å": 0.3}}, "ground_state": {"method": "r²SCAN+rVV10", "program": "dft", "energy_above_hull_meV_per_atom": 0, "magnetic_order": "none"}, "notes_on_the_results": {"notes": ["As the potential relaxes it, without DFT, the vacancy is lowest at Cs2. It is 0.19 eV higher at Cs3, 0.27 eV higher at Cs4 and 0.31 eV higher at Cs1.", "For the lowest vacancy, the limiting saddle and the other saddle, DFT's energy is that of a structure which the potential relaxed and DFT didn't, since DFT's forces on it were already small.", "On the potential's vacancy and saddle, r²SCAN+rVV10 found forces of 0.04 eV/Å (rms), for which the change from relaxing, under 0.02 eV, was only estimated.", "Of 13 candidate hops, the potential has a finished band for 7. With no correction for the cell's size, it has the limiting hop's top at 0.63 eV. The lowest hops that this calculation left to the potential are one from Cs2 to Cs2, of 4.36 Å along a, with its top at 0.38 eV; one from Cs3 to Cs3, of 4.09 Å along a, at 0.42 eV; one from Cs4 to Cs1, of 4.75 Å, at 1.04 eV. Those with no finished band include one from Cs2 to Cs2, of 6.33 Å, whose roughly relaxed middle lies at 1.52 eV.", "Joining hops into one network in all three directions takes 0.68 eV, by a calculation that rests partly on structures which only the potential relaxed.", "To the potential this lattice is squeezed, with a mean pressure of 0.8 GPa, which can shift its own values.", "In the supercell the potential has 0.63 eV for the saddle that limits its own easiest path, and on the same structures, with no atom moved, a second potential, PET-OMat, has 0.53 eV."]}, "run_times": {"this_property": ["The learned potential PET-MAD, relaxations and nudged elastic bands for a vacancy's hops, then single points of the smaller cell in PET-OMat (123 atoms, at least 7 paths, minima and saddles relaxed again with 247 atoms): 21 min on 16 vCPUs (AMD EPYC).", "The learned potential PET-MAD, finite-difference Hessian to precondition DFT's steps, 3 runs (123 atoms): 82 to 98 s each on 4 vCPUs (Intel Xeon), summing to 4.6 min.", "r²SCAN+rVV10 single point, 3 runs (123 atoms, 1 k-point, charged cell): 40 to 54 s each on 16 vCPUs (Intel Xeon), summing to 2.4 min.", "Together these used 6.5 vCPU-hours."]}}